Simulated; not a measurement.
{"formula": "Ba2AgAu3Zn4", "space_group": "P-4m2", "property": "surface energy and work function", "of": {"face": "(0 0 1)", "terminations": ["Zn, with AgAu at 1.21 Å beneath it as cut", "Ba, with Au at 1.33 Å beneath it as cut"]}, "method": {"name": "r²SCAN on a slab", "program": "dft", "known_error": "In our r²SCAN tests, work functions were 0.2 eV too low on average and up to 0.7 (37 faces of 16 crystals), and five elements' mean surface energies within 21% of measurement; compounds' are untested."}, "notes": ["The surface stress is rough: in our test on one face of a metal, it went from 0.8 to 1.9 N/m with the mesh and the thickness.", "The cut breaks 22.4 Ba–Zn (3.59 to 3.75 Å), 9.0 Ba–Ag (3.46 Å), 9.0 Ba–Au (3.46 Å) and 4.5 Au–Zn (2.65 Å) bonds per nm², for the two new faces together.", "The slab's two sides differ, so its energy and stress are their means, and any pair of numbers is in the order of the terminations.", "The slab is bare and stoichiometric. A learned potential (PET-OMat) chose its cut and starting positions, from which r²SCAN relaxed it, with its middle held. A reconstruction may have been missed, and no other thickness was tried.", "The values leave out spin–orbit coupling."], "values": {"mean_surface_energy_J_per_m2": 0.79, "work_function_eV": [4.1, 1.83], "mean_tensile_surface_stress_averaged_over_directions_N_per_m": 0.4, "outer_atoms_move_out_from_slab_middle_A": [{"Zn": -0.19}, {"Ba": -0.19}]}, "structure": {"cell": {"a": 4.723, "c": 10.179}, "sites": [["Ba", "2g", 0, 0.5, 0.2491], ["Ag", "1a", 0, 0, 0], ["Au", "1b", 0.5, 0.5, 0], ["Au", "2g", 0, 0.5, 0.6206], ["Zn", "1c", 0.5, 0.5, 0.5], ["Zn", "1d", 0, 0, 0.5], ["Zn", "2g", 0, 0.5, 0.8807]], "relaxed_in": "r²SCAN", "starting_structure": "a calculated one from the Alexandria database", "slab": {"atoms": 20, "thickness_A": 20.4, "surface_cell": {"a": 4.72, "b": 4.72, "gamma": 90.0}}}, "ground_state": {"method": "r²SCAN", "program": "dft", "energy_above_hull_meV_per_atom": 18, "magnetic_order": "none"}, "notes_on_the_results": {"notes": ["Another cut of this face gives 0.76 J/m², as the mean of its two sides."]}, "run_times": {"this_property": ["The learned potential PET-OMat, first guess at the structure, which DFT may not use (10 atoms): 10 s on 4 vCPUs (Intel Xeon).", "The learned potential PET-OMat, screening and relaxations of candidate slabs, 3 runs (at most 112 atoms): from 24 s (1 face) to 4.3 min (12 faces) on 16 vCPUs (Intel Xeon), summing to 5.3 min.", "r²SCAN relaxation in a fixed cell, 4 runs (cell with vacuum): from 25 s (20 atoms, 64 k-points, 4 steps) to 1.9 min (40 atoms, 18 k-points, 6 steps) on 16 vCPUs, summing to 5.1 min.", "r²SCAN single point, 8 runs: from 12 s (10 atoms, 1,008 k-points) to 2.5 min (40 atoms, 81 k-points, cell with vacuum) on 16 vCPUs, summing to 8.2 min.", "Together these used 5.0 vCPU-hours.", "These runs were for 4 cuts of its faces together."]}}